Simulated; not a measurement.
{"formula": "CrFe2Ni", "space_group": "I-4m2", "property": "optical response and colour of a metal", "method": {"name": "r²SCAN", "program": "dft", "known_error": "In our tests on 21 metals, its reflectance near 633 nm missed the measured one by 4 percentage points in the median, but by 19 to 28 in copper, TiN and AuAl₂, and in an earlier test by 38 in VN."}, "notes": ["The spectrum is that of independent particles, without local fields or spin–orbit coupling. The free electrons' damping isn't calculated, but taken as 0.1 eV. The transitions between bands are smeared by 0.1 eV, and their lifetimes, which would smooth peaks and dips, are left out.", "A reflectance is a flat surface's at normal incidence, and the colour is that of its mirror reflection in daylight. They and ε are means over polarisations. The film is free-standing and has that mean ε, and the sunlight is AM1.5G. The sphere is far smaller than the wavelength, and a value for a range is a mean over photon energy.", "These are the figures of the magnetic order that is given, and can change much with that order. The plasma energy and colour can be far off if the moments are false.", "The lowest plasmon is taken as the first energy at which ε₁ rises through zero with an ε₂ under 2, or under 5 if that zero is sharp. The strongest peak of energy loss can lie far higher. Over 8 eV ε₁ often grazes zero, so the plasmon can be many eV wide, and another zero could have counted. Its energy hasn't been tested against measurement.", "The remaining notes are on the crystal's structure and ground state.", "r²SCAN puts the magnetic metals Cr, Fe and Co too low in energy beside many of their compounds, so one that has been made can seem unstable, most of all where that element is among its competing phases.", "r²SCAN can give a metal moments that are too large, or that the real one lacks, and can choose the wrong order."], "caution": "The crystal's structure or ground state is in some doubt; see the notes after the results.", "structure": {"cell": {"a": 3.555, "c": 7.41}, "sites": [["Cr", "2a", 0, 0, 0], ["Fe", "2b", 0, 0, 0.5], ["Fe", "2c", 0, 0.5, 0.25], ["Ni", "2d", 0, 0.5, 0.75]], "relaxed_in": "r²SCAN", "starting_structure": "a calculated one from the Alexandria database"}, "values": {"unscreened_plasma_energy_of_free_electrons_eV": 4.16, "least_unscreened_plasma_energy_over_polarisations_eV": 4.09, "polarisation_of_plasmon_and_onset": "none, as they are those of the mean ε", "lowest_plasmon_eV": 12.73, "interband_onset_eV": null, "reflectance_percent": {"450 nm": 61, "550 nm": 58, "633 nm": 59, "650 nm": 60}, "permittivity_at_633_nm": {"ε1": 3.7, "ε2": 34}, "interband_ε2": {"0.5 eV": 41, "0.75 eV": 45, "1 eV": 32, "1.25 eV": 34, "1.5 eV": 32, "2 eV": 33, "3 eV": 24, "5 eV": 7.3}, "colour_CIELAB": {"L*": 81, "a*": 2, "b*": -2, "C*": 2}, "sunlight_absorbed_by_an_opaque_piece_percent": 39, "daylight_through_a_10_nm_film_percent": 14, "width_of_hyperbolic_range_eV": 0.0, "absorption_of_a_small_sphere_in_water_um2_per_um3": {"400 to 700 nm": 9.2, "700 to 1350 nm": 3.6}, "mean_interband_ε2_from_800_to_2500_nm": 36}, "ground_state": {"method": "r²SCAN", "program": "dft", "energy_above_hull_meV_per_atom": 141, "magnetic_order": "ferrimagnetic"}, "notes_on_the_results": {"notes": ["The free electrons' plasma energy is 4.16 eV (4.2 across c and 4.1 along c). The mean ε₁ first rises through zero at 0.86 eV, but with an ε₂ of 39 that is too damped to count as a plasmon. The lowest zero that is sharp, or has little loss, is the plasmon at 12.73 eV.", "Up to 8 eV, the mean ε₂ of the transitions between bands has a local peak of 5.1 at 7.3 eV. It is already over 1 at 0.3 eV, the lowest energy that is looked at, so no onset is given. A clear window, in which it stays under 1 just above the plasmon, is looked for only where the plasmon lies under 5 eV.", "At 633 nm, depending on the polarisation, it reflects 63% across c and 53% along c, a contrast of 9 points by the unrounded values.", "The absorption of a small sphere of it in water has no strong, clear peak between 0.5 and 5 eV, but rises to 68 μm² per μm³ by 5 eV. The sphere's plasmon needs ε₁ near −3.5 and a small ε₂.", "From 0.60 eV to 1.40 eV, ε₁ is negative for one polarisation and positive for another, and that is the widest of several such stretches. But to count as hyperbolic it has to be larger in size than ε₂ in both, and no such range is 0.05 eV wide. Within that stretch it comes nearest at 1.12 eV, where ε is 24 + 30i across c and −14 + 36i along c.", "The remaining notes are on the crystal's structure and ground state.", "Another structure of this formula, one from Alexandria in space group I4/mmm, lies 51 meV per atom below the crystal."]}, "run_times": {"this_property": ["r²SCAN single point with independent-particle optics (4 atoms, 4,500 k-points, 2,250-point k-mesh for the optics, 70 bands, k·p interpolation between the k-points, spin-polarised): 6.7 min on 4 vCPUs (Intel Xeon)."]}}